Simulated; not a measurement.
{"step": "Al(CH3CH(CH2)CH3)F* → Al(CH3CH(CH2)CH3)* + F*", "abbreviations": {"CH3CH(CH2)CH3": "isobutyl, C4H9"}, "face": "RuAl(100)", "about": "Part of a network of reactions for the thermal atomic layer deposition of RuAl on itself. The slab was cut from the crystal at rev-vdW-DF2's lattice (a = 2.993 Å), and is 8.8 Å thick, with its lowest 57% of atoms held and Al outermost. In rev-vdW-DF2 it had the lowest surface energy of 8 endings of 5 low-index faces that aren't polar, each in its smallest cell, at chemical potentials midway between those of the film's equilibria with its two neighbouring solids. In rev-vdW-DF2's tests of this slab with Cl, CO and an adatom, a finer k-mesh than the energies' moved an energy of adsorption by up to 0.02 eV (0.9%), a wider cell (where the site was the same) by 0.02 eV (0.9%), and more held layers by 0.02 eV (1.2%), where the percentages are of those energies' mean size.", "method": "Plane-wave PAW DFT in our DFT code. rev-vdW-DF2 made the structures and vibrations, from starts that learned potentials proposed, and r²SCAN+rVV10, optB88-vdW and RPBE are single points on those structures. optB88-vdW is close kin to rev-vdW-DF2, so their agreement shows little, and RPBE has no dispersion, so it binds large fragments too weakly. A star marks what is adsorbed. Each fragment is alone in its cell on a clean face, where a film that grows is crowded and rough. Energies are electronic, with no zero-point energy unless they say so. The slab is Al48Ru36, with its lowest 48 atoms held, in a cell of 1.07 nm² by 30 Å, with a dipole correction. Its k-mesh is 2×2 shifted for structures and 3×3 for energies, which are extrapolated from a Gaussian smearing of 0.2 eV. Each energy had a search for lower electronic states. rev-vdW-DF2's also tested for a magnet, and the other methods have spin only where it found one. Wavenumbers are with the slab held still, so by the reduced mass the stretch of a bond to one of its atoms is too low, by up to about half where that atom is much the lighter. Reactants and products are each at their lowest found, and apart, from runs that aren't among those timed here. Atoms count as bonded within 1.22 times the sum of their covalent radii plus 0.1 Å, and hollows of different stacking aren't told apart.", "search": "The learned potential PET-MAD began 18 scans and 40 guesses with the bonds half made, and refined the lowest, which it also tried at 24 other places. Another learned potential climbed from 32 copies of the lowest tops. DFT tried 4 of the lowest paths, and a lower one may exist. Moves between sites and conformers are taken to be faster than the step. One calculator jumped between all these structures, which is the likely cause of any warning on its trajectory's energy.", "known_errors": ["Against 15 barriers of small molecules on Ru, Rh, Ir and NiAl, derived from measurements (three are those of functionals that match molecular beams, one of them RPBE), the mean absolute error was 0.41 eV (46% of the mean size) in rev-vdW-DF2, 0.50 (55%) in r²SCAN+rVV10, 0.35 (39%) in optB88-vdW and 0.16 (18%) in RPBE. On average rev-vdW-DF2 put the 7 from the gas 0.56 eV (77%) too low, the 5 splittings on the surface 0.29 eV (31%) too low and the 3 recombinations 0.28 eV (22%) too high. In rev-vdW-DF2, 29 differences between them of over 0.2 eV (0.87 on average) were 58% off, and 86% had the right sign. So rev-vdW-DF2 missed our pass mark (0.2 eV and 25%, with differences under 50% off and 85% right in sign). RPBE met it. Trends between faces are barely tested. No measured case had a halogen, a precursor or a large ligand, or was on Mo or a silicide.", "In all 26 whole reactions that were checked against tabulated enthalpies (of metal halides, carbonyls and RuO₄), all four methods put the way from the gaseous precursor to the film too far uphill, by a mean 1.6 to 1.9 eV a molecule (47% to 57% of the mean size). Their spread doesn't show this error, and how it's shared among the steps is unknown.", "A random 162 steps were searched again on PET-MAD alone, about three times as hard and from another seed. In rev-vdW-DF2 its top was over 0.1 eV lower (about 14% of a typical barrier) in 24, and that much higher in 11. Only 10 of the lower ones were converged saddles that lead to the products, and those were at most 0.5 eV lower.", "As a test of the program alone, VASP made r²SCAN+rVV10 single points on the same structures for 1099 steps of smaller fragments without spin. Its barriers differed from our DFT code's by a mean 0.004 eV (0.6% of their mean size), and by at most 0.03."], "outcome": "The top is a saddle that was converged on DFT's forces, with a negative curvature along its mode. DFT relaxations from its two sides gave the structures before and after it. Those could stop at 0.05 eV/Å, so either may be a shelf and no true minimum.", "top_above_the_reactants_eV": {"rev-vdW-DF2": 0.82, "r²SCAN+rVV10": 1.11, "optB88-vdW": 0.82, "RPBE": 0.85, "range": "0.29 eV, 32% of their mean size (0.29 eV without RPBE)"}, "reaction_energy_eV": {"rev-vdW-DF2": 0.65, "r²SCAN+rVV10": 0.92, "optB88-vdW": 0.69, "RPBE": 0.57, "range": "0.35 eV, 49% of their mean size (0.27 eV without RPBE)", "signs": "agree"}, "rates": {"about": "By transition-state theory, at kT/h over the highest in free energy of the top and the two sides, with no tunnelling, diffusion or count of equivalent paths. Where two fragments meet, a constant is per site, and is to be multiplied by both coverages. The adsorbate's atoms vibrate harmonically on a rigid slab, with imaginary modes and those under 50 cm⁻¹ raised to that, which understates the entropy of what is loosely bound.", "°C": [200, 300, 400], "forward": {"rev-vdW-DF2_zero_point_change_to_the_top_eV": -0.04, "rev-vdW-DF2_prefactor_over_the_top_at_300_°C_per_s": "9.6e+12", "log10_rate_constant_per_s": {"rev-vdW-DF2": [4.6, 6.1, 7.2], "r²SCAN+rVV10": [1.6, 3.6, 5.0], "optB88-vdW": [4.6, 6.1, 7.2], "RPBE": [4.3, 5.9, 7.0], "range": [3.0, 2.5, 2.2], "range_without_RPBE": [3.0, 2.5, 2.2]}}, "backward": {"rev-vdW-DF2_zero_point_change_to_the_top_eV": 0.0, "rev-vdW-DF2_prefactor_over_the_top_at_300_°C_per_s": "2.7e+12", "log10_rate_constant_per_s": {"rev-vdW-DF2": [10.6, 10.9, 11.2], "r²SCAN+rVV10": [10.4, 10.8, 11.0], "optB88-vdW": [11.0, 11.3, 11.5], "RPBE": [9.4, 10.0, 10.3], "range": [1.6, 1.3, 1.2], "range_without_RPBE": [0.6, 0.5, 0.5]}}}, "in_rev-vdW-DF2": {"apart": {"Al(CH3CH(CH2)CH3)F*": "Al to 4 Al and 1 Ru; F to 1 Al", "Al(CH3CH(CH2)CH3)*": "Al to 4 Al and 1 Ru; C to 1 Al", "F*": "F to 1 Al"}, "along_the_path": {"before": {"eV_against_the_top_on_the_structures_mesh": -0.55, "parting_Al1–F15_Å": 1.91, "bonded": "Al to 4 Al and 1 Ru; C to 1 Al; F to 1 Al"}, "top": {"eV_against_the_top_on_the_structures_mesh": 0.0, "parting_Al1–F15_Å": 3.76, "bonded": "Al to 2 Al; F to 1 Al"}, "after": {"eV_against_the_top_on_the_structures_mesh": -0.18, "parting_Al1–F15_Å": 4.76, "bonded": "Al to 4 Al and 1 Ru; C to 1 Al; F to 1 Al"}}, "at_the_top": {"bonds_to_the_slab_Å": {"Al1–Al(s)": [2.51, 2.78], "F15–Al(s)": [1.72]}, "own_bonds_Å": {"Al1–C2": 2.06, "C2–C5": 1.54, "C5–C7": 1.53, "C5–C11": 1.53}, "bader_charge_e": -1.34, "bader_charges_e": {"Al1": 0.44, "C2": -0.78, "C5": 0.08, "C7": 0.01, "C11": 0.02, "F15": -0.92}, "work_function_eV": {"clean": 3.36, "with_it": 3.65}, "largest_move_of_a_slab_atom_Å": 0.24, "wavenumbers_cm-1": "38i 35 55 63 105 109 119 125 182 210 231 265 330 370 412 525 558 581 797 889 915 936 973 1051 1133 1161 1169 1281 1291 1345 1358 1369 1421 1432 1441 1446 2777 2778 2891 2909 2912 2970 2971 2993 3002", "structure_Å": "Al1 0.00 0.00 2.15; C2 0.99 1.74 2.65; H3 0.29 2.06 3.44; H4 1.03 2.67 2.03; C5 2.39 1.48 3.23; H6 3.03 1.07 2.41; C7 2.36 0.44 4.35; H8 1.95 -0.53 4.01; H9 3.38 0.25 4.74; H10 1.74 0.79 5.19; C11 3.05 2.78 3.70; H12 2.46 3.24 4.51; H13 4.07 2.60 4.08; H14 3.12 3.51 2.88; F15 -1.79 3.30 1.95; Al(s) 0.72 1.71 0.07; Al(s) -1.08 -0.91 0.07; Al(s) -1.82 3.32 0.24"}}, "run_times": ["a search for a fragment's poses with the learned potential PET-MAD (99 atoms): 773 s on 16 vCPUs (AMD EPYC).", "a search for a step's saddles with the learned potential PET-MAD (99 atoms): 1,639 s on 16 vCPUs (AMD EPYC).", "rev-vdW-DF2 search for a saddle and its ends in our DFT code, with the learned potential PET-MAD choosing the steps, 2 runs (99 atoms): 1,198 to 2,060 s each on 16 vCPUs (Intel Xeon).", "rev-vdW-DF2 relaxation of a slab in our DFT code (84 atoms): 28 s on 16 vCPUs (AMD EPYC).", "rev-vdW-DF2 single point on a slab in our DFT code, with a search for lower electronic states, 3 runs (84 to 99 atoms): 17 to 705 s each on 16 vCPUs (AMD EPYC).", "r²SCAN+rVV10 single point on a slab in our DFT code, with a search for lower electronic states, 2 runs (84 to 99 atoms): 123 to 169 s each on 16 vCPUs (AMD EPYC).", "optB88-vdW single point on a slab in our DFT code, with a search for lower electronic states, 2 runs (84 to 99 atoms): 52 to 56 s each on 16 vCPUs (AMD EPYC).", "RPBE single point on a slab in our DFT code, with a search for lower electronic states, 2 runs (84 to 99 atoms): 26 to 76 s each on 16 vCPUs (AMD EPYC, Intel Xeon).", "searches for saddles and their ends with a learned potential, and not DFT (99 atoms): 13 s on one shared H100.", "rev-vdW-DF2 force constants of an adsorbate by finite differences in our DFT code, 3 runs (99 atoms): 544 to 733 s each on 16 vCPUs (AMD EPYC, Intel Xeon)."]}